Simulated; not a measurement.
{"formula": "YMgCuZn", "space_group": "F-43m", "property": "optical response and colour of a metal", "method": {"name": "r²SCAN", "program": "dft", "known_error": "In our tests on 21 metals, its reflectance near 633 nm missed the measured one by 4 percentage points in the median, but by 19 to 28 in copper, TiN and AuAl₂, and in an earlier test by 38 in VN."}, "notes": ["The spectrum is that of independent particles, without local fields or spin–orbit coupling. The free electrons' damping isn't calculated, but taken as 0.1 eV. The transitions between bands are smeared by 0.1 eV, and their lifetimes, which would smooth peaks and dips, are left out.", "A reflectance is a flat surface's at normal incidence, and the colour is that of its mirror reflection in daylight. They and ε are means over polarisations. The film is free-standing and has that mean ε, and the sunlight is AM1.5G. The sphere is far smaller than the wavelength, and a value for a range is a mean over photon energy. The dip is the lowest clear local minimum from 390 to 750 nm, and its place is only rough.", "r²SCAN puts the filled d bands of Cu too high, so any transitions from them begin too low, in a true metal by some tenths of an eV.", "The lowest plasmon is taken as the first energy at which ε₁ rises through zero with an ε₂ under 2, or under 5 if that zero is sharp. The strongest peak of energy loss can lie far higher. Over 8 eV ε₁ often grazes zero, so the plasmon can be many eV wide, and another zero could have counted. Its energy hasn't been tested against measurement."], "structure": {"cell": {"a": 6.698}, "sites": [["Y", "4a", 0, 0, 0], ["Mg", "4b", 0.5, 0.5, 0.5], ["Cu", "4c", 0.25, 0.25, 0.25], ["Zn", "4d", 0.75, 0.75, 0.75]], "relaxed_in": "r²SCAN", "starting_structure": "a calculated one from the Alexandria database"}, "values": {"unscreened_plasma_energy_of_free_electrons_eV": 5.0, "lowest_plasmon_eV": 12.63, "interband_onset_eV": null, "reflectance_percent": {"450 nm": 41, "550 nm": 30, "633 nm": 56, "650 nm": 60}, "permittivity_at_633_nm": {"ε1": -4.8, "ε2": 6.7}, "dip_in_reflectance": {"wavelength_nm": 510, "reflectance_percent": 28}, "interband_ε2": {"0.5 eV": 52, "0.75 eV": 40, "1 eV": 28, "1.25 eV": 23, "1.5 eV": 18, "2 eV": 6.1, "3 eV": 18, "5 eV": 6.5}, "plasmonic_quality_−ε1/ε2_at_633_nm": 0.72, "colour_CIELAB": {"L*": 66, "a*": 23, "b*": -5, "C*": 23}, "sunlight_absorbed_by_an_opaque_piece_percent": 41, "daylight_through_a_10_nm_film_percent": 53, "absorption_of_a_small_sphere_in_water_um2_per_um3": {"400 to 700 nm": 20, "700 to 1350 nm": 5.8}, "mean_interband_ε2_from_800_to_2500_nm": 31}, "ground_state": {"method": "r²SCAN", "program": "dft", "energy_above_hull_meV_per_atom": 22, "magnetic_order": "none"}, "notes_on_the_results": {"notes": ["The mean ε₁ first rises through zero at 2.18 eV, but with an ε₂ of 6.0 that is too damped to count as a plasmon. The lowest zero that is sharp, or has little loss, is the plasmon at 12.63 eV.", "Up to 8 eV, the mean ε₂ of the transitions between bands has local peaks of 52 at 0.5 eV and 19 at 3.2 eV. It is already over 1 at 0.3 eV, the lowest energy that is looked at, so no onset is given. A clear window, in which it stays under 1 just above the plasmon, is looked for only where the plasmon lies under 5 eV.", "Between 0.5 and 5 eV, a small sphere of it in water absorbs with its most prominent peak at 2.05 eV, where its cross-section for each volume is 35 μm² per μm³ and ε is −2.7 + 6.1i. By 5 eV that cross-section has risen further, to 79. The sphere's plasmon needs ε₁ near −3.5 and a small ε₂."]}, "run_times": {"this_property": ["r²SCAN single point with independent-particle optics (4 atoms, 9×9×9 k-mesh, 55 bands, k·p interpolation between the k-points): 28 s on 4 vCPUs (AMD EPYC)."]}}